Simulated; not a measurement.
{"series": "Al(C2H5)(dmap)* → Al(C2H5)* + dmap* (dmap is 1-dimethylamino-2-propoxide, C5H12NO), on the clean faces of conductors", "what_changes": "the face", "about": "These values are gathered from the members' own records, and the series may have further members that aren't given here. A pair of members is compared in the methods that have both. The methods disagree on it if two put it in opposite orders, each by more than any stated margin, and it's otherwise too close to tell if one is within that margin. Signs are counted likewise. A percentage is null where the mean size is within the margin. Agreement between methods doesn't show that they're right.", "quantities": [{"quantity": "the reaction's energy, in eV", "methods_and_checks": ["Plane-wave PAW DFT. rev-vdW-DF2 made the structures and vibrations, from starts that learned potentials proposed, and r²SCAN+rVV10, optB88-vdW and RPBE are single points on those structures. optB88-vdW is close kin to rev-vdW-DF2, so their agreement shows little, and RPBE has no dispersion, so it binds large fragments too weakly. A star marks what is adsorbed. Each fragment is alone in its cell on a clean face, where a film that grows is crowded and rough. Energies are electronic, with no zero-point energy unless they say so. Against 9 binding energies of H, O and small molecules on Ru, Rh and Ir, derived from measurements, the mean absolute error was 0.33 eV (29% of the mean size) in rev-vdW-DF2, 0.49 (43%) in r²SCAN+rVV10, 0.33 (29%) in optB88-vdW and 0.29 (25%) in RPBE. In rev-vdW-DF2, all of them were too strong. RPBE's error is mostly that of NH₃ and two alkanes, which it binds too weakly or not at all. In rev-vdW-DF2, 7 differences between them of over 0.2 eV (0.61 on average) were 25% off, and 100% had the right sign. So rev-vdW-DF2 missed our pass mark (0.2 eV and 25%, with differences under 50% off and 85% right in sign). Trends between faces are barely tested. No measured case had a halogen, a precursor or a large ligand, or was on Mo or a compound. In all 26 whole reactions that were checked against tabulated enthalpies (of metal halides, carbonyls and RuO₄), all four methods put the way from the gaseous precursor to the film too far uphill, by a mean 1.6 to 1.9 eV a molecule (47% to 57% of the mean size). Their spread doesn't show this error, and how it's shared among the steps is unknown."], "members": [{"member": "NiAl(100)", "rev-vdW-DF2": -0.33, "r²SCAN+rVV10": -0.29, "optB88-vdW": -0.32, "RPBE": -0.59}, {"member": "NiAl(110)", "rev-vdW-DF2": 0.83, "r²SCAN+rVV10": 0.83, "optB88-vdW": 0.86, "RPBE": 0.88}, {"member": "Ni₂Al₃(10-11)", "rev-vdW-DF2": -0.17, "r²SCAN+rVV10": -0.19, "optB88-vdW": -0.14, "RPBE": -0.28}, {"member": "η₂-CuAl(001)", "rev-vdW-DF2": 0.33, "r²SCAN+rVV10": 0.58, "optB88-vdW": 0.32, "RPBE": 0.24}, {"member": "θ-CuAl₂(001)", "rev-vdW-DF2": 0.21, "r²SCAN+rVV10": -0.01, "optB88-vdW": 0.3, "RPBE": 0.31}, {"member": "θ-CuAl₂(101)", "rev-vdW-DF2": 0.45, "r²SCAN+rVV10": 0.58, "optB88-vdW": 0.51, "RPBE": 0.47}], "agreement": {"margin": 0.05, "all methods but RPBE": {"on_each_member's_sign": {"agree": 5, "disagree": 0, "too_close_to_tell": 1}, "on_each_pair's_order": {"agree": 13, "disagree": 0, "too_close_to_tell": 2}}, "all methods": {"on_each_member's_sign": {"agree": 5, "disagree": 0, "too_close_to_tell": 1}, "on_each_pair's_order": {"agree": 13, "disagree": 1, "too_close_to_tell": 1}}, "r²SCAN+rVV10 against rev-vdW-DF2": {"on_each_member's_sign": {"agree": 5, "disagree": 0, "too_close_to_tell": 1}, "on_each_pair's_order": {"agree": 14, "disagree": 0, "too_close_to_tell": 1}, "mean_difference": 0.03, "mean_absolute_difference_as_percent_of_the_mean_size": 28.4, "mean_absolute_difference_in_changes_between_members_as_percent_of_their_mean_size": 36.5}, "optB88-vdW against rev-vdW-DF2": {"on_each_member's_sign": {"agree": 6, "disagree": 0}, "on_each_pair's_order": {"agree": 14, "disagree": 0, "too_close_to_tell": 1}, "mean_difference": 0.035, "mean_absolute_difference_as_percent_of_the_mean_size": 9.9, "mean_absolute_difference_in_changes_between_members_as_percent_of_their_mean_size": 8.4}, "RPBE against rev-vdW-DF2": {"on_each_member's_sign": {"agree": 6, "disagree": 0}, "on_each_pair's_order": {"agree": 14, "disagree": 1}, "mean_difference": -0.0483, "mean_absolute_difference_as_percent_of_the_mean_size": 27.2, "mean_absolute_difference_in_changes_between_members_as_percent_of_their_mean_size": 30.7}}}, {"quantity": "the barrier, as the rise from the reactants to the highest of them, the top and the products, in eV", "methods_and_checks": ["Plane-wave PAW DFT. rev-vdW-DF2 made the structures and vibrations, from starts that learned potentials proposed, and r²SCAN+rVV10, optB88-vdW and RPBE are single points on those structures. optB88-vdW is close kin to rev-vdW-DF2, so their agreement shows little, and RPBE has no dispersion, so it binds large fragments too weakly. A star marks what is adsorbed. Each fragment is alone in its cell on a clean face, where a film that grows is crowded and rough. Energies are electronic, with no zero-point energy unless they say so. Against 15 barriers of small molecules on Ru, Rh, Ir and NiAl, derived from measurements (three are those of functionals that match molecular beams, one of them RPBE), the mean absolute error was 0.41 eV (46% of the mean size) in rev-vdW-DF2, 0.50 (55%) in r²SCAN+rVV10, 0.35 (39%) in optB88-vdW and 0.16 (18%) in RPBE. On average rev-vdW-DF2 put the 7 from the gas 0.56 eV (77%) too low, the 5 splittings on the surface 0.29 eV (31%) too low and the 3 recombinations 0.28 eV (22%) too high. In rev-vdW-DF2, 29 differences between them of over 0.2 eV (0.87 on average) were 58% off, and 86% had the right sign. So rev-vdW-DF2 missed our pass mark (0.2 eV and 25%, with differences under 50% off and 85% right in sign). RPBE met it. Trends between faces are barely tested. No measured case had a halogen, a precursor or a large ligand, or was on Mo or a silicide. In all 26 whole reactions that were checked against tabulated enthalpies (of metal halides, carbonyls and RuO₄), all four methods put the way from the gaseous precursor to the film too far uphill, by a mean 1.6 to 1.9 eV a molecule (47% to 57% of the mean size). Their spread doesn't show this error, and how it's shared among the steps is unknown."], "members": [{"member": "NiAl(100)", "rev-vdW-DF2": 0.43, "r²SCAN+rVV10": 0.55, "optB88-vdW": 0.4, "RPBE": 0.31}, {"member": "NiAl(110)", "rev-vdW-DF2": 1.1, "r²SCAN+rVV10": 1.21, "optB88-vdW": 1.11, "RPBE": 1.28}, {"member": "Ni₂Al₃(10-11)", "rev-vdW-DF2": 0.8, "r²SCAN+rVV10": 0.93, "optB88-vdW": 0.82, "RPBE": 0.82}, {"member": "η₂-CuAl(001)", "rev-vdW-DF2": 0.95, "r²SCAN+rVV10": 1.08, "optB88-vdW": 0.96, "RPBE": 0.92}, {"member": "θ-CuAl₂(001)", "rev-vdW-DF2": 0.99, "r²SCAN+rVV10": 1.21, "optB88-vdW": 1.0, "RPBE": 1.05}, {"member": "θ-CuAl₂(101)", "rev-vdW-DF2": 1.45, "r²SCAN+rVV10": 1.58, "optB88-vdW": 1.49, "RPBE": 1.23}], "agreement": {"margin": 0.05, "all methods but RPBE": {"on_each_member's_sign": {"agree": 6, "disagree": 0}, "on_each_pair's_order": {"agree": 13, "disagree": 0, "too_close_to_tell": 2}}, "all methods": {"on_each_member's_sign": {"agree": 6, "disagree": 0}, "on_each_pair's_order": {"agree": 12, "disagree": 0, "too_close_to_tell": 3}}, "r²SCAN+rVV10 against rev-vdW-DF2": {"on_each_member's_sign": {"agree": 6, "disagree": 0}, "on_each_pair's_order": {"agree": 13, "disagree": 0, "too_close_to_tell": 2}, "mean_difference": 0.14, "mean_absolute_difference_as_percent_of_the_mean_size": 14.7, "mean_absolute_difference_in_changes_between_members_as_percent_of_their_mean_size": 9.6}, "optB88-vdW against rev-vdW-DF2": {"on_each_member's_sign": {"agree": 6, "disagree": 0}, "on_each_pair's_order": {"agree": 14, "disagree": 0, "too_close_to_tell": 1}, "mean_difference": 0.01, "mean_absolute_difference_as_percent_of_the_mean_size": 2.1, "mean_absolute_difference_in_changes_between_members_as_percent_of_their_mean_size": 6.3}, "RPBE against rev-vdW-DF2": {"on_each_member's_sign": {"agree": 6, "disagree": 0}, "on_each_pair's_order": {"agree": 13, "disagree": 0, "too_close_to_tell": 2}, "mean_difference": -0.0183, "mean_absolute_difference_as_percent_of_the_mean_size": 11.0, "mean_absolute_difference_in_changes_between_members_as_percent_of_their_mean_size": 42.9}}}]}